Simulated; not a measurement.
{"formula": "YCo4As2", "space_group": "P4_2/mnm", "property": "plasma frequency and Fermi velocity", "method": {"name": "r²SCAN", "program": "The DFT code and BoltzTraP2 26.3.1", "known_error": "In our tests on 28 metals, its plasma frequencies missed the measured ones by 13% in the median and were mostly too high, most of all in the magnets Fe and FeSn, at 1.7 and 2.6 times the measured."}, "notes": ["BoltzTraP2 interpolated the bands from 270 irreducible k-points. The sums over the Fermi surface are at 300 K, without spin–orbit coupling. The plasma frequency is Drude's, unscreened. All electrons are taken to have one mean free path λ, which isn't calculated. Correlations that make electrons heavier are left out.", "These are the figures of the magnetic order that is given, and can change much with that order.", "The remaining notes are on the crystal's structure and ground state.", "r²SCAN puts the magnetic metals Cr, Fe and Co too low in energy beside many of their compounds, so one that has been made can seem unstable, most of all where that element is among its competing phases.", "r²SCAN can give a metal moments that are too large, or that the real one lacks, and can choose the wrong order."], "values": {"plasma_frequency_eV": 2.65, "rms_fermi_velocity_1e5_m_per_s": 2.27, "resistivity_times_mean_free_path_1e-16_ohm_m2": 22.1, "lowest_plasma_frequency_eV": 2.09, "highest_plasma_frequency_eV": 3.51, "resistivity_times_mean_free_path_along_best_axis_1e-16_ohm_m2": 14.2, "resistivity_times_mean_free_path_along_worst_axis_1e-16_ohm_m2": 30.5, "spin_polarisation_of_current_percent": 58}, "structure": {"cell": {"a": 7.229, "c": 3.796}, "sites": [["Y", "2a", 0, 0, 0], ["Co", "8i", 0.148, 0.5848, 0], ["As", "4f", 0.2825, 0.2825, 0]], "relaxed_in": "r²SCAN", "starting_structure": "a guess, made by putting other elements into another crystal's structure, and relaxing or resizing it with learned potentials"}, "ground_state": {"method": "r²SCAN", "program": "dft", "energy_above_hull_meV_per_atom": 107, "magnetic_order": "ferromagnetic"}, "notes_on_the_results": {"notes": ["The plasma frequency is 2.09 eV in the ab plane and 3.51 along c, with a root mean square of 2.65.", "The resistivity times λ is 30.5 × 10⁻¹⁶ Ω m² in the ab plane and 14.2 along c, with a harmonic mean of 22.1.", "The mean plasma frequency is 2.35 eV for the majority spin and 1.21 eV for the minority spin, which add in squares. In these sums the two spins have 0.20 and 0.54 states per eV and atom, with root-mean-square velocities of 3.91 and 1.22 × 10⁵ m/s. With one relaxation time, the current's spin polarisation is 58%, in favour of the majority spin."]}, "run_times": {"this_property": ["r²SCAN single point with band energies, 5 runs (14 atoms, 448 k-points, spin-polarised): from 35 s (bands at 54 k-points) to 93 s (bands at 320 k-points) on 16 vCPUs, summing to 4.9 min.", "BoltzTraP2, band interpolation and Boltzmann transport, 3 runs (14 atoms, 16 bands): from 6 s (54 irreducible k-points) to 6 s (270 irreducible k-points) on 4 vCPUs (Intel Xeon), summing to 18 s.", "Together these used 80 vCPU-minutes."]}}